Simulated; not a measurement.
{"formula": "Hf6IrAl2", "space_group": "P-62m", "property": "Bader charges", "method": {"name": "r²SCAN, with Bader's analysis of the density", "program": "our DFT code", "known_error": "In our tests on over 100 crystals, our DFT code's and VASP's mean charges of an element differed by 0.01 e in the median, and by about 0.3 e at most, in perchlorates, where our DFT code's match a calculation with all the electrons."}, "notes": ["Sites are numbered by element in the order of the structure's list, and are given only where an element's atoms differ by 0.05 e or more.", "A Bader charge is not an oxidation state: in a salt it's usually smaller, and in an alloy it also counts how the atoms share the space.", "Our own script averages the atoms' charges, and gives any maximum of the density on a bond between two like atoms of a non-metal or metalloid to those atoms.", "Electrons between the atoms, as in an electride, count as an atom's unless the density has a maximum there.", "The values leave out spin–orbit coupling."], "values": {"mean_charges_e": {"Hf": 0.9, "Ir": -2.69, "Al": -1.35}, "charges_of_unlike_sites_e": {"Hf1": 0.8, "Hf2": 1.0}, "mean_basin_volumes_Å3": {"Hf": 17.9, "Ir": 26.6, "Al": 23.2}}, "structure": {"cell": {"a": 7.918, "c": 3.325}, "sites": [["Hf", "3f", 0.3973, 0, 0], ["Hf", "3g", 0.7373, 0, 0.5], ["Ir", "1a", 0, 0, 0], ["Al", "2d", "1/3", "2/3", 0.5]], "relaxed_in": "r²SCAN", "starting_structure": "a calculated one from the Alexandria database"}, "ground_state": {"method": "r²SCAN", "program": "our DFT code", "energy_above_hull_meV_per_atom": 12, "magnetic_order": "none"}, "run_times": {"this_property": ["Our DFT code, r²SCAN single point with Bader charges (9 atoms, 735 k-points): 54 s on 4 vCPUs (AMD EPYC)."]}}